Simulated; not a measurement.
{"film": "amorphous In–Zn oxide (In:Zn = 1:2)", "defect": "two H in an oxygen vacancy", "method": "Plane-wave PAW DFT in VASP 6.6.1, with the potentials In_d, Ga_d_GW, Zn, O and H, at 450 eV, in a periodic amorphous cell of about 72 metal atoms, made self-consistent at the one k-point (¼, ¼, ¼). Each run begins with a rough one in PBEsol, which in a charged cell gives a BRMIX warning, as it starts from neutral atoms. Every run is a single point at a structure that r²SCAN relaxed in our DFT code, in a cell that a learned potential had quenched. A defect's structure is a minimum from a search about one site. It needn't be the lowest there, nor its charge the stable one. The cell has one defect for about 100 O, and a uniform background cancels any charge. Its O are matched to the perfect film's by the least movement, which also names any vacant site, and a distance from the defect is from the nearest of that site and its H. r²SCAN and LAK are meta-GGAs, and HSE06 is a screened hybrid. A shift is a core electron's binding energy, as XPS sees it, less its element's mean in the perfect cell. An initial-state shift has no hole, and is that of the depth of r²SCAN's 1s level, for the metals too. A shift with the hole comes from the cost in total energy of taking an electron from one atom's O 1s, In 3d, Ga 2p or Zn 2p shell and out of the cell, while the valence electrons relax, without spin, and the atoms and the other core electrons are held. That cost less the 1s level's depth is set against its mean over eight O, or two atoms of that metal, drawn at random from the perfect cell, and the difference is added to the initial-state shift. A defect's cell is aligned with the perfect one on the levels of the half of the atoms that lie furthest from the defect. The atoms described are any hydroxyl's O, the nearest metal to any H on metal and, where electrons are trapped, the nearby metal or pair of metals whose spheres gain most s electrons in r²SCAN. Beside an H, those must also match the metals that hold the electrons in our DFT code. If that leaves no O or no metal, the most changed one is added, which is that within 4 Å whose 1s level the defect moves most, up or down. In, Ga and Zn count as bonded to O within 2.65, 2.35 and 2.5 Å, and to H within 2.45, 2.2 and 2.25, and H to O within 1.3.", "film's_making": "The film is modelled by 7 cubic, periodic and stoichiometric cells of 156 atoms, with no surface and no hydrogen of their own. A learned potential cooled each from a melt, at 10 K/ps from 1,900 to 700 K, at no pressure. 1 more of this film's cells was dropped for beginning to crystallise. r²SCAN relaxed the cells to zero pressure, though a cube keeps a shear stress of about 1 GPa, and aged them: it put a vacancy (neutral, and +2) or a proton at each O, or a hydride beside each metal atom, relaxed, undid that and relaxed again, and kept any form that was over 0.04 eV lower with no O–O or metal–metal bond. A wider search can still find lower ones. A sputtered or ALD film isn't made so, and its structure may differ.", "known_errors": "An initial-state shift can have the wrong sign beside a defect: in our first 450 or so defects, r²SCAN's hole added 0.4 to 1.0 eV at a hydroxyl, and took 0.3 to 1.0 eV from a metal with trapped electrons, 0.2 ± 0.1 from a hydride's metal and 0.1 ± 0.2 from an O beside a vacancy. Beside a charged defect that was alone, with no free carriers, the shifts would be roughly 0.2 eV higher for each positive charge and lower for each negative one, which can be 100% of them, and that isn't added. The few drawn atoms leave the zero of the shifts with a hole unsure by about 0.04 eV, or 8% of a shift of 0.5 eV. In five defects' cells, a cutoff of 600 eV or four k-points moved r²SCAN's shifts by at most 0.01 eV, or 2% of their mean size. Between gases, such shifts were within about 5% of those of PySCF with all electrons, though each metal had only two or three gases. No larger cell was tried, and no second code has repeated a film.", "lab_check": "Against hydroxyls' measured O 1s shifts in eight crystalline hydroxides and oxyhydroxides, r²SCAN's were 14% (0.16 eV) off on average, mostly too small, which passes our bar of 25%. LAK's and HSE06's were 12% off. In amorphous InGaZnO₄, ZnGa₂O₄ and ZnAl₂O₄, seven separations of O 1s from a metal's line, less the same in that metal's own oxide, were 92% (0.23 eV) off in r²SCAN, which misses that bar, though the sources themselves scatter by 0.1 to 0.3 eV. The shifts of metal–metal bonds in GaSe and InSe had the right sign and were 33% too small, but are too few for a test. No shift at a vacancy or a hydride was checked.", "series": "XPS shifts: pairs of H in oxygen vacancies in amorphous In–Zn oxide (In:Zn = 1:2)", "cell": {"name": "cell 2, site 96", "atoms_with_no_defect": "In24 Zn48 O84", "side_Å": 12.53, "film's_density_g/cm³": 6.17}, "charge": "+2", "hydrogen_is": "one H on metal and a hydroxyl", "metals_about_the_vacant_site_in_the_perfect_film": "In2Zn2", "atoms_within_4_Å_of_the_defect_or_described_below,_by_their_numbers_in_this_cell,_xyz_in_Å": "the vacant site: 0.51 0.62 -0.34; H 155: 0.00 0.00 0.00; H 156: 1.97 -0.83 -2.43; O 104: 1.15 -1.33 -2.69; O 97: 3.35 0.00 -2.13; Zn 41: -0.86 0.96 1.10; In 18: -0.61 -0.54 -1.68; O 85: 0.64 2.29 1.41; Zn 33: 0.63 -1.27 1.99; Zn 49: 1.89 -2.96 -3.68; Zn 53: 2.76 1.48 -3.26; In 3: 1.21 3.17 -0.35; O 134: 2.36 -0.19 1.46; O 140: -0.25 1.18 -2.90; In 6: 0.28 -0.30 -4.62; O 131: 2.08 0.69 -4.85; Zn 42: 3.49 0.44 -0.29; O 139: -1.42 -1.86 1.74; O 152: -2.38 1.76 0.11; O 118: -1.29 -2.46 -1.10; O 124: -1.36 0.68 2.85; O 117: 1.51 -2.04 -5.41; Zn 56: 2.10 -3.45 -0.45; In 14: 5.21 -0.35 -2.99; O 109: 1.10 -2.96 1.10; O 125: 3.36 2.31 0.24; O 122: 1.95 2.98 -2.28; O 149: 1.51 -4.17 -2.13; O 74: -0.82 3.68 -1.13; O 92: -2.66 0.02 -2.28; In 15: -2.16 2.15 -2.08; Zn 60: 3.09 -0.92 -5.81; O 141: 3.72 -3.71 -3.64; In 10: 2.63 1.84 2.29; O 133: 3.99 -3.28 -0.30; O 116: 4.89 -1.03 -4.94; Zn 59: -1.86 3.59 0.70; Zn 43: -3.36 -1.38 1.54; Zn 46: -3.15 -1.82 -1.57; Zn 50: -0.46 -3.95 -2.05; In 12: -1.16 -3.73 0.81", "atoms": [{"line": "O 1s of atom 104", "is": "a hydroxyl's O", "neighbours_(and_how_many_O_each_metal_has)": "Zn at 2.04 Å (4 O), In at 2.17 Å (4 O), In at 2.35 Å (6 O); H at 1.004 Å", "from_the_defect_Å": 1.0, "in_the_perfect_film": "Zn at 1.92 Å (4 O), In at 2.08 Å (5 O), Zn at 2.14 Å (4 O), In at 2.20 Å (6 O)", "moved_from_there_Å": 0.55, "initial-state_shift_in_r²SCAN_eV": 1.02, "of_which_the_change_from_the_perfect_film_eV": 1.17, "shift_with_the_hole_eV": {"r²SCAN": 1.61, "LAK": 1.74, "HSE06": 1.65}}, {"line": "Zn 2p of atom 41", "is": "the nearest metal to an H on metal", "neighbours": "O at 1.85, 1.98 and 2.03 Å; H at 1.69 Å; nearest metal Zn at 2.83 Å", "from_the_defect_Å": 1.69, "in_the_perfect_film": "O at 1.85, 1.96, 2.05 and 2.05 Å; nearest metal Zn at 2.83 Å", "moved_from_there_Å": 0.15, "initial-state_shift_in_r²SCAN_eV": 0.84, "of_which_the_change_from_the_perfect_film_eV": 0.54, "shift_with_the_hole_eV": {"r²SCAN": 0.39, "LAK": 0.32, "HSE06": 0.37}}], "other_atoms_within_4_Å": {"columns": "the atom (and its neighbours), its distance from the defect in Å, its initial-state shift in r²SCAN, and the change in that from the perfect film, in eV", "rows": ["O 97 (InZn2) 1.64 0.66 0.46", "In 18 (4 O and 1 H, was 5 O) 1.87 0.90 0.66", "O 85 (In3Zn) 2.43 0.44 0.45", "Zn 33 (4 O) 2.44 0.58 0.12", "Zn 49 (4 O) 2.47 0.67 0.04", "Zn 53 (4 O) 2.57 -0.05 0.15", "In 3 (5 O, was 6 O) 2.65 0.36 0.36", "O 134 (In2Zn2) 2.71 0.86 0.10", "O 140 (In4) 2.73 -0.08 0.36", "In 6 (6 O) 2.81 0.02 0.32", "O 131 (In2Zn2) 2.86 0.24 0.13", "Zn 42 (4 O) 2.91 0.72 0.24", "O 139 (In2Zn2) 2.92 0.14 0.04", "O 152 (InZn3) 2.96 0.48 0.16", "O 118 (In2Zn2) 2.99 0.37 0.12", "O 124 (Zn3) 3.24 -0.61 -0.02", "O 117 (InZn3) 3.25 0.42 0.27", "Zn 56 (3 O) 3.29 0.71 -0.05", "In 14 (4 O) 3.33 0.29 0.10", "O 109 (InZn3) 3.34 0.33 0.06", "O 125 (In2Zn2) 3.36 0.49 0.36", "O 122 (In2Zn2) 3.37 0.72 0.29", "O 149 (Zn4) 3.39 0.38 0.20", "O 74 (In3Zn2) 3.43 0.36 0.11", "O 92 (In2Zn2) 3.50 0.08 0.04", "In 15 (6 O) 3.54 0.27 0.00", "Zn 60 (4 O) 3.57 0.08 0.11", "O 141 (InZn3) 3.59 0.59 -0.09", "In 10 (6 O) 3.59 0.23 0.10", "O 133 (InZn2, was In2Zn2) 3.82 0.23 -0.13", "O 116 (InZn3) 3.85 0.63 0.09", "Zn 59 (4 O) 3.94 0.35 0.00", "Zn 43 (4 O) 3.94 0.29 0.02", "Zn 46 (4 O) 3.96 0.35 0.08", "Zn 50 (4 O) 3.98 0.03 0.03", "In 12 (6 O) 3.99 -0.07 0.05"]}, "initial-state_shifts_in_r²SCAN_of_the_cell's_82_O_other_than_a_hydroxyl's": {"mean_change_from_the_perfect_film_of_the_19_within_4_Å_eV": 0.16, "greatest_eV": {"here": 0.86, "at_the_same_sites_in_the_perfect_film": 0.76}, "number_over_+0.8_eV": {"here": 2, "at_the_same_sites_in_the_perfect_film": 0}}, "rough_addition_to_the_shifts_beside_the_defect_if_it_were_alone,_with_no_background_or_free_carriers,_as_a_point_charge_in_the_film's_calculated_static_permittivity_eV": 0.38, "mean_seconds_for_one_hole_on_16_vCPUs,_with_the_last_two_starting_from_r²SCAN's_orbitals": {"the start in PBEsol": 227, "r²SCAN": 369, "LAK": 387, "HSE06": 2163}, "run_times": ["r²SCAN ground state, with core levels and field gradients, in VASP, 2 runs (156 to 157 atoms): 508 to 899 s each on 16 vCPUs (AMD EPYC, Intel Xeon).", "single points with a core hole in r²SCAN, then LAK, then HSE06, in VASP, 2 runs (157 atoms): 2,793 to 3,501 s each on 16 vCPUs (AMD EPYC).", "LAK ground state, with core levels and field gradients, in VASP (157 atoms): 756 s on 16 vCPUs (AMD EPYC).", "HSE06 ground state, with core levels and field gradients, in VASP (157 atoms): 1,556 s on 16 vCPUs (AMD EPYC)."]}